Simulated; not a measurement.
{"formula": "Cu2AgGa", "space_group": "Pmmn", "property": "Bader charges", "method": {"name": "r²SCAN, with Bader's analysis of the density", "program": "our DFT code", "known_error": "In our tests on over 100 crystals, our DFT code's and VASP's mean charges of an element differed by 0.01 e in the median, and by about 0.3 e at most, in perchlorates, where our DFT code's match a calculation with all the electrons."}, "notes": ["A Bader charge is not an oxidation state: in a salt it's usually smaller, and in an alloy it also counts how the atoms share the space.", "Our own script averages the atoms' charges, and gives any maximum of the density on a bond between two like atoms of a non-metal or metalloid to those atoms.", "Electrons between the atoms, as in an electride, count as an atom's unless the density has a maximum there."], "values": {"mean_charges_e": {"Cu": -0.01, "Ag": -0.22, "Ga": 0.25}, "mean_basin_volumes_Å3": {"Cu": 12.4, "Ag": 16.7, "Ga": 13.7}}, "structure": {"origin_choice": 2, "cell": {"a": 4.248, "b": 5.427, "c": 4.794}, "sites": [["Cu", "4e", 0.25, 0.0084, 0.1533], ["Ag", "2a", 0.25, 0.25, 0.6494], ["Ga", "2b", 0.25, 0.75, 0.7099]], "relaxed_in": "r²SCAN", "starting_structure": "a calculated one from the Open Quantum Materials Database"}, "ground_state": {"method": "r²SCAN", "program": "our DFT code", "energy_above_hull_meV_per_atom": 85, "magnetic_order": "none"}, "run_times": {"this_property": ["Our DFT code, r²SCAN single point with Bader charges (8 atoms, 784 k-points): 35 s on 4 vCPUs (Intel Xeon)."]}}